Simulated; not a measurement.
{"reaction": "[Ge(H₂O)₄]²⁺ + C₂H₄NO₂⁻ ⇌ [Ge(C₂H₅NO₂)(OH)(H₂O)]⁺ + 2 H₂O", "what": "Binding of C₂H₄NO₂⁻, to give Ge(II) with 1 × glycinate, at a net charge of +1", "ligand": {"name": "glycinate", "as_a_neutral_molecule": "C₂H₅NO₂", "SMILES_without_its_movable_protons,_and_with_its_donors_numbered": "[NH2:1]CC([O-:2])=[O:3]"}, "about": "An equilibrium in water at 25 °C and infinite dilution, of the sort that decides what wet etches, cleans and polishes dissolve and keep in solution. A complex here has one central atom, and is given in its lowest form found, with whatever number of bound waters that has. Ions and ligands are crossed to fill series, so many of these species would really precipitate, polymerise or react further, or form too slowly to be seen, and none of that is considered.", "series": ["Binding of C₂H₄NO₂⁻, to give M(II) with 1 × glycinate, at a net charge of +1", "Binding of L, with a charge of −1, to give Ge(II) with 1 × L, at a net charge of +1", "Binding of C₂H₄NO₂⁻, to give Ge(II) with n × glycinate, at a net charge of +2 − n"], "method": {"solvent": "There are two models of the water, both inside a continuum. The fuller one gives each solute 12 explicit outer waters, beyond any that are bound to its centre. The other has no outer waters. The continuum has no hydrogen bonds, and hydrates small or highly charged ions too weakly, so without outer waters a reaction that neutralises charge is often too favourable by many powers of ten.", "structures": "The learned potential OrbMol-v2, with a cheap continuum and corrections from DFT, searched the number of bound waters, the donors, the protons' places, the shape and the conformation. The lowest forms were then relaxed in B3LYP-D4 by PySCF, in C-PCM water with SMD's radii, with def2-SVP on H to F, def2-TZVP on heavier atoms (less the main groups' f functions), and diffuse functions on N, chalcogens and halogens. They were ranked by their free energy in ωB97M-V, the main method, less 8 kJ/mol for each bound water, which is our estimate of its gain from outer waters. The lowest was given outer waters, as were any close second and any likely form with one or two more bound waters, which may last only among outer ones. The lowest of those was then taken, by that method and the potential's vibrations, or by DFT's own where those were in doubt. It's used in every method. The model with no outer waters uses the form from which that cluster was begun, which needn't be its own lowest. Except under its clusters, a species is described below as it is with no outer waters.", "outer_waters": "The learned potential searched about 250 arrangements of the outer waters on that form, and B3LYP-D4 relaxed the whole of the likeliest cluster in which the solute keeps its protons and ligands. Its vibrations are from one-sided differences of DFT's forces, less the potential's estimate of their anharmonic error. A solute X has the chemical potential of X(H₂O)₁₂, less that of (H₂O)₁₂ at a twelfth of the liquid's concentration. One minimum so stands for the liquid's many arrangements. Bound waters may come off as it relaxes, which leaves more than 12 outer ones, and those further ones are subtracted at water's own chemical potential. The solute's conformation isn't searched again among the waters, so it may keep an inner hydrogen bond that they would really open. A free ligand, or an ion with only water's ligands, usually has the mean of two or three independent searches. Any CCSD(T) value with outer waters is ωB97M-V's, plus what CCSD(T) changes in the reaction without them, in which each proton is for this counted as H₃O⁺ less H₂O. There is none if a species has another form among the waters.", "free_energies": "All methods share the terms for nuclear motion: a rigid rotor with B3LYP-D4's unscaled harmonic vibrations, from differences of its forces, with Grimme's free-rotor entropy for modes under about 100 cm⁻¹. Small imaginary wavenumbers, which waters' nearly free turns often give, count as real. The terms include the spin's multiplicity and the symmetry number, which for a complex and its clusters is that of its donors on the nearest ideal polyhedron, halved if it's chiral and its ligand isn't. A linear complex has the whole molecule's, if that is larger. Other forms, conformers and orbital degeneracy aren't counted. Solutes are at 1 mol/L, and water is the pure liquid.", "energies": "Final energies are single points by PySCF, in the def2-TZVPD basis with density fitting, in SMD's continuum of water at 25 °C, with SMD18's radii for Br and I and at least 2 Å for each metal. Elements past Kr have def2's scalar-relativistic core potentials, and there is no other relativity, no spin–orbit coupling and no counterpoise correction. The second continuum is C-PCM, with 1.2 times the van der Waals radii (1.32 Å for H, and at least 2.4 Å for metals) and no surface tensions. The values in a vacuum are on the same structures. There most ions with two or more negative charges don't bind their last electrons, which only the basis holds in. CCSD(T) is a composite estimate of its basis limit in a vacuum, with ωB97M-V's solvation energy added: Hartree–Fock in quadruple zeta, MP2's correlation extrapolated from triple and quadruple zeta (both by PySCF), and Psi4's DLPNO-CCSD(T) less its local MP2 in triple zeta, with its normal cut-offs, but for a tight one on pairs and looser ones on triples. The bases are jun-cc-pV(n+d)Z for H, B to F and Al to Cl, cc-pwCVnZ for the d block, and aug-cc-pwCVnZ less its highest diffuse shell for the heavier p block, with core potentials from Cu on. The d block's outer cores and the heavier p block's d shells are correlated, and other cores are frozen. On 14 small reactions of ours, the local approximation was 0.014 eV (0.6% of their mean size) from canonical CCSD(T) on average, and at most 0.04 eV (3%), and bound every complex a little too weakly.", "water": "With outer waters, a water molecule's chemical potential is the step from (H₂O)₁₂ to (H₂O)₁₃, by the means of about 16 searches of each. Without them, it's that of one molecule in the continuum, at 55.34 mol/L.", "properties": "Charges, spins and Wiberg's bond orders are of ωB97M-V's orbitals in SMD, in intrinsic atomic orbitals that are built on the free atoms' Hartree–Fock orbitals. The frontier levels are that calculation's too, where the lowest empty one is often a diffuse state, and the dipole is about the centre of mass.", "tests": "Of 464 species that were searched again with twice the starts, 13 came out over 14 kJ/mol lower with outer waters, which is 2.5 powers of ten in a constant, and 13 as much higher. The largest fall was 25 kJ/mol. Of 925 searches of outer waters on ions that had several, 1 ended over 25 kJ/mol above their middle one, or the lower of two. Such a stray is left out, but wouldn't be noticed in a complex with a ligand, which nearly always has only one. In 189 reactions with no outer waters, ωB97M-V/def2-QZVPPD was 2.9 kJ/mol from the main method on average (4.2% of their free energies' mean size). In 189 reactions with no outer waters, ωB97M-V by Psi4 was 0.9 kJ/mol from the main method on average (1.3% of their free energies' mean size).", "runs": "The runs below include those on rival forms, whose warnings needn't apply to the forms that are used."}, "results": [{"model": "with 12 outer waters", "equation": "[Ge(H₂O)₄]²⁺ + C₂H₄NO₂⁻ ⇌ [Ge(C₂H₅NO₂)(OH)(H₂O)]⁺ + 2 H₂O", "known_error": "Against 553 binding constants that were measured, or follow from measured constants, ωB97M-V's values with 12 outer waters were 2.5 powers of ten off on average (50% of their mean size), with a mean error of +1.8. The other methods' average misses were: PBE0-D3(BJ) 3.3, r²SCAN-D4 2.9, CCSD(T) 2.5 (on 131). Between like-charged cases that differ only in the ion or the ligand, the 2741 changes were off by 67% of their measured mean size, and 92% of the 1754 of a power of ten or more had the right sign. Within one oxidation state, the 2708 changes were off by 67% of their measured mean size, and 92% of the 1736 of a power of ten or more had the right sign. The check of ωB97M-V, whose marks were 2 powers of ten, 50% and 85%, was missed. For the 172 with a ligand that we class, like this one, as binding by two donors, the mean error was +2.3, with a standard deviation of 1.8. For the 137 with this case's charges, the mean error was +1.3, with a standard deviation of 2.0. For the 20 with this ligand, the mean error was +0.5, with a standard deviation of 1.9. Too few have this ion to give an error for those.", "scatter": "Independent searches of one solute's outer waters scatter by about 6 kJ/mol, which here is a standard deviation of about 1.4 in the value.", "log₁₀ K of binding": {"ωB97M-V": 13.1, "PBE0-D3(BJ)": 12.7, "r²SCAN-D4": 12.5}, "agreement": "The 3 methods agree in sign, and span 0.6, or 5% of ωB97M-V's value. They share the structures and the model of the water, whose errors aren't in that spread."}, {"model": "with no outer waters", "equation": "[Ge(H₂O)₄]²⁺ + C₂H₄NO₂⁻ ⇌ [Ge(C₂H₅NO₂)(OH)(H₂O)]⁺ + 2 H₂O", "known_error": "Against 553 binding constants that were measured, or follow from measured constants, ωB97M-V's values with no outer waters were 9.3 powers of ten off on average (185% of their mean size), with a mean error of +9.3. The other methods' average misses were: PBE0-D3(BJ) 10.0, r²SCAN-D4 10.1, LC-ωPBE-D3(BJ) 10.4, CCSD(T) 9.1 (on 188). Between like-charged cases that differ only in the ion or the ligand, the 2741 changes were off by 121% of their measured mean size, and 93% of the 1754 of a power of ten or more had the right sign. Within one oxidation state, the 2708 changes were off by 120% of their measured mean size, and 93% of the 1736 of a power of ten or more had the right sign. The check of ωB97M-V, whose marks were 2 powers of ten, 50% and 85%, was missed. For the 172 with a ligand that we class, like this one, as binding by two donors, the mean error was +9.8, with a standard deviation of 4.6. For the 137 with this case's charges, the mean error was +7.7, with a standard deviation of 4.2. For the 20 with this ligand, the mean error was +7.0, with a standard deviation of 3.0. Too few have this ion to give an error for those.", "log₁₀ K of binding": {"ωB97M-V": 25.7, "PBE0-D3(BJ)": 27.3, "r²SCAN-D4": 28.0, "LC-ωPBE-D3(BJ)": 28.3, "CCSD(T)": 28.3}, "agreement": "The 5 methods agree in sign, and span 2.6, or 10% of ωB97M-V's value. They share the structures and the model of the water, whose errors aren't in that spread.", "in_another_continuum": {"ωB97M-V in C-PCM": 35.1}}], "free_energy's_parts_kJ_per_mol": {"ωB97M-V energy in a vacuum": -1047.1, "ωB97M-V SMD solvation": 900.1, "B3LYP-D4 nuclear motion, with spin and symmetry": 0.3, "total with no outer waters": -146.7, "ωB97M-V change to the model with outer waters": 71.8, "total with 12 outer waters": -74.9}, "species": [{"species": "[Ge(H₂O)₄]²⁺", "spin": "singlet", "coordination_number": 4, "shape": "distorted seesaw", "bonds_to_the_centre": [{"donor": "H₂O", "B3LYP-D4_lengths_Å": [2.044, 2.076, 2.271, 2.273], "ωB97M-V_bond_orders": [0.49, 0.47, 0.32, 0.33]}], "ωB97M-V_charges_e": {"Ge": 1.07, "H₂O, on average": 0.23}, "most_positive_proton": {"on": "O", "ωB97M-V_charge_e": 0.459, "B3LYP-D4_bond_length_Å": 0.976}, "ωB97M-V_levels_eV": {"highest filled": -10.765, "lowest empty": 0.534}, "ωB97M-V_dipole_D": 6.5, "ωB97M-V_SMD_solvation_energy_kJ_per_mol": -983.4, "CCSD_T1_diagnostic": 0.0112, "B3LYP-D4_zero_point_energy_kJ_per_mol": 257.7, "symmetry_number": 2, "searched": {"relaxations by the learned potential": 264, "constitutions ranked by DFT": 8, "forms that DFT began to relax": 6}, "other_forms": [{"form": "[Ge(H₂O)₅]²⁺", "spin": "singlet", "shape": "square pyramidal", "donors": {"H₂O": 5}, "free_energy_above_it_with_no_outer_waters_kJ_per_mol": {"ωB97M-V": 10.6, "PBE0-D3(BJ)": 9.4, "r²SCAN-D4": 7.6, "LC-ωPBE-D3(BJ)": 15.4}}, {"form": "[Ge(H₂O)₃]²⁺", "spin": "singlet", "shape": "trigonal pyramidal", "donors": {"H₂O": 3}, "free_energy_above_it_with_no_outer_waters_kJ_per_mol": {"ωB97M-V": 7.1, "PBE0-D3(BJ)": 8.3, "r²SCAN-D4": 10.9, "LC-ωPBE-D3(BJ)": 2.9}}], "its_clusters_with_outer_waters": [{"hydrogen_bonds_given_to_the_outer_waters": 8, "hydrogen_bonds_taken_from_them": 2, "ωB97M-V_charge_on_them_e": 0.69, "B3LYP-D4_bonds_to_the_centre_Å": {"H₂O": [2.003, 2.029, 2.2, 2.402]}, "ωB97M-V_chemical_potential_less_that_with_no_outer_waters_kJ_per_mol": -45.5}, {"its_form_in_this_cluster": {"form": "[Ge(H₂O)₃]²⁺", "spin": "singlet", "shape": "trigonal pyramidal", "donors": {"H₂O": 3}}, "hydrogen_bonds_given_to_the_outer_waters": 6, "hydrogen_bonds_taken_from_them": 0, "ωB97M-V_charge_on_them_e": 0.71, "B3LYP-D4_bonds_to_the_centre_Å": {"H₂O": [1.958, 1.982, 1.991]}, "ωB97M-V_chemical_potential_less_that_with_no_outer_waters_kJ_per_mol": -56.8}]}, {"species": "C₂H₄NO₂⁻", "spin": "singlet", "most_positive_proton": {"on": "N", "ωB97M-V_charge_e": 0.298, "B3LYP-D4_bond_length_Å": 1.021}, "ωB97M-V_most_negative_donor's_charge_e": -0.8, "ωB97M-V_levels_eV": {"highest filled": -9.152, "lowest empty": 1.204}, "ωB97M-V_dipole_D": 8.14, "ωB97M-V_SMD_solvation_energy_kJ_per_mol": -314.9, "CCSD_T1_diagnostic": 0.0159, "B3LYP-D4_zero_point_energy_kJ_per_mol": 174.2, "symmetry_number": 1, "searched": {"relaxations by the learned potential": 132, "constitutions ranked by DFT": 1, "forms that DFT began to relax": 1}, "its_clusters_with_outer_waters": [{"hydrogen_bonds_given_to_the_outer_waters": 0, "hydrogen_bonds_taken_from_them": 6, "ωB97M-V_charge_on_them_e": -0.44, "ωB97M-V_chemical_potential_less_that_with_no_outer_waters_kJ_per_mol": -21.5}, {"hydrogen_bonds_given_to_the_outer_waters": 0, "hydrogen_bonds_taken_from_them": 6, "ωB97M-V_charge_on_them_e": -0.46, "ωB97M-V_chemical_potential_less_that_with_no_outer_waters_kJ_per_mol": -17.7}, {"hydrogen_bonds_given_to_the_outer_waters": 0, "hydrogen_bonds_taken_from_them": 5, "ωB97M-V_charge_on_them_e": -0.42, "ωB97M-V_chemical_potential_less_that_with_no_outer_waters_kJ_per_mol": -10.9}]}, {"species": "[Ge(C₂H₅NO₂)(OH)(H₂O)]⁺", "spin": "singlet", "coordination_number": 3, "shape": "trigonal pyramidal", "bonds_to_the_centre": [{"donor": "carboxyl O of C₂H₅NO₂", "B3LYP-D4_lengths_Å": [2.012], "ωB97M-V_bond_orders": [0.51]}, {"donor": "OH", "B3LYP-D4_lengths_Å": [1.845], "ωB97M-V_bond_orders": [0.81]}, {"donor": "H₂O", "B3LYP-D4_lengths_Å": [2.14], "ωB97M-V_bond_orders": [0.41]}], "ωB97M-V_charges_e": {"Ge": 0.94, "C₂H₅NO₂": 0.42, "OH": -0.49, "H₂O": 0.14}, "the_ligands'_movable_protons_are_on": {"amine N": 1}, "most_positive_proton": {"on": "O", "ωB97M-V_charge_e": 0.43, "B3LYP-D4_bond_length_Å": 0.974}, "ωB97M-V_levels_eV": {"highest filled": -9.562, "lowest empty": 0.904}, "ωB97M-V_dipole_D": 13.37, "ωB97M-V_SMD_solvation_energy_kJ_per_mol": -336.6, "CCSD_T1_diagnostic": 0.0147, "B3LYP-D4_zero_point_energy_kJ_per_mol": 318.3, "symmetry_number": 0.5, "searched": {"relaxations by the learned potential": 176, "constitutions ranked by DFT": 29, "forms that DFT began to relax": 9}, "other_forms": [{"form": "[Ge(C₂H₄NO₂)(H₂O)₂]⁺", "spin": "singlet", "shape": "seesaw", "donors": {"amine N of C₂H₄NO₂": 1, "carboxyl O of C₂H₄NO₂": 1, "H₂O": 2}, "free_energy_above_it_with_no_outer_waters_kJ_per_mol": {"ωB97M-V": 4.2, "PBE0-D3(BJ)": 7.0, "r²SCAN-D4": 13.0, "LC-ωPBE-D3(BJ)": 6.7}}, {"form": "[Ge(C₂H₄NO₂)(H₂O)]⁺", "spin": "singlet", "shape": "trigonal pyramidal", "donors": {"amine N of C₂H₄NO₂": 1, "carboxyl O of C₂H₄NO₂": 1, "H₂O": 1}, "free_energy_above_it_with_no_outer_waters_kJ_per_mol": {"ωB97M-V": 3.0, "PBE0-D3(BJ)": 4.6, "r²SCAN-D4": 13.3, "LC-ωPBE-D3(BJ)": 1.2}}], "B3LYP-D4_harmonic_wavenumbers_cm⁻¹": "19 57 79 115 150 179 207 236 247 260 308 365 420 530 572 591 674 681 845 884 890 994 1044 1102 1104 1332 1359 1396 1447 1489 1573 1580 1583 1644 3072 3108 3174 3408 3489 3489 3741 3774", "B3LYP-D4_atoms_Å": "Ge 0.000 0.000 0.000; N 2.255 -3.573 1.758; C 2.449 -2.421 2.673; C 1.780 -1.156 2.164; O 1.855 -0.132 2.857; O 1.187 -1.259 1.028; H 2.645 -3.388 0.823; H 2.721 -4.413 2.129; H 2.034 -2.681 3.656; H 3.527 -2.240 2.784; O 1.385 0.315 -1.177; O 0.643 1.573 1.300; H 1.259 -3.799 1.633; H 1.045 0.612 -2.037; H 1.268 2.175 0.858; H 1.161 1.105 2.025", "forms_compared_with_outer_waters": {"about": "Each is from its own search, and as DFT left it. Their free energies are by ωB97M-V and the learned potential's vibrations, and are unsure by about 10 kJ/mol. ", "forms": [{"form": "[Ge(C₂H₅NO₂)(OH)(H₂O)]⁺", "spin": "singlet", "shape": "trigonal pyramidal", "donors": {"carboxyl O of C₂H₅NO₂": 1, "OH": 1, "H₂O": 1}, "the_ligands'_movable_protons_are_on": {"amine N": 1}, "free_energy_kJ_per_mol": 0}, {"form": "[Ge(C₂H₄NO₂)(H₂O)₂]⁺", "spin": "singlet", "shape": "seesaw", "donors": {"amine N of C₂H₄NO₂": 1, "carboxyl O of C₂H₄NO₂": 1, "H₂O": 2}, "free_energy_kJ_per_mol": 17}]}, "its_clusters_with_outer_waters": [{"hydrogen_bonds_given_to_the_outer_waters": 6, "hydrogen_bonds_taken_from_them": 3, "ωB97M-V_charge_on_them_e": 0.23, "B3LYP-D4_bonds_to_the_centre_Å": {"carboxyl O of C₂H₅NO₂": [2.003], "OH": [1.87], "H₂O": [2.027]}, "ωB97M-V_chemical_potential_less_that_with_no_outer_waters_kJ_per_mol": -14.1}], "the_first_cluster's_B3LYP-D4_atoms_Å": "Ge 0.000 0.000 0.000; N 2.214 -3.919 1.023; C 2.685 -2.813 1.883; C 1.844 -1.553 1.736; O 1.948 -0.658 2.582; O 1.115 -1.521 0.675; H 1.806 -3.555 0.147; H 3.007 -4.530 0.743; H 2.699 -3.140 2.930; H 3.710 -2.545 1.590; O 0.078 -0.780 -1.698; O 1.705 1.030 -0.373; H 1.453 -4.477 1.491; H -0.839 -0.860 -2.064; H 2.543 0.453 -0.530; H 1.911 1.562 0.451; O -1.246 -4.303 -0.190; H -1.857 -3.541 -0.095; H -0.490 -3.965 -0.718; O 1.675 0.058 -3.737; H 1.089 0.088 -4.508; H 1.100 -0.243 -2.987; O -0.028 -5.124 2.122; H -0.025 -6.107 2.140; H -0.561 -4.870 1.328; O -3.045 -2.145 0.019; H -2.794 -1.481 0.683; H -3.947 -2.412 0.261; O -2.532 -1.096 -2.503; H -2.651 -1.795 -3.163; H -2.817 -1.497 -1.651; O 4.013 -1.259 -4.070; H 4.138 -1.528 -4.992; H 3.125 -0.813 -4.027; O 3.656 -2.830 -1.826; H 2.691 -3.029 -1.862; H 3.866 -2.429 -2.700; O 2.193 2.043 2.036; H 2.038 1.130 2.372; H 1.470 2.577 2.402; O 4.597 -4.870 -0.237; H 4.602 -5.714 -0.711; H 4.379 -4.192 -0.921; O 0.925 -3.324 -1.739; H 0.612 -2.376 -1.759; H 0.713 -3.688 -2.612; O 3.859 -0.347 -0.619; H 4.475 0.063 -1.271; H 3.732 -1.266 -0.957; O 5.532 0.538 -2.643; H 5.357 1.436 -2.962; H 5.070 -0.056 -3.282; O 0.088 -7.916 2.238; H -0.619 -8.306 2.776; H -0.009 -8.336 1.369"}], "run_times": ["a search by a learned potential (OrbMol-v2, with a cheap continuum), with single points by B3LYP-D4 in C-PCM water in PySCF, 3 runs (3 to 16 atoms): 18 to 63 s each on 8 vCPUs (AMD EPYC, Intel Xeon).", "relaxation of the likeliest forms by B3LYP-D4 in C-PCM water, in PySCF, 2 runs (16 to 19 atoms): 370 to 880 s each on 8 vCPUs (AMD EPYC).", "a search by a learned potential (OrbMol-v2, with a cheap continuum), with single points and forces by B3LYP-D4 in C-PCM water in PySCF, 2 runs (16 to 19 atoms): 80 to 526 s each on 8 vCPUs (AMD EPYC).", "relaxation of the likeliest forms by B3LYP-D4 in C-PCM water, in PySCF, 2 runs (3 to 9 atoms): 17 to 30 s each on 4 vCPUs (AMD EPYC).", "vibrations by B3LYP-D4 in C-PCM water, in PySCF, 5 runs (3 to 13 atoms): 5 to 278 s each on 4 vCPUs (AMD EPYC, Intel Xeon).", "def2-TZVPD single points in PySCF, in four functionals in SMD water, and in ωB97M-V also in C-PCM and a vacuum, 10 runs (3 to 16 atoms): 11 to 279 s each on 4 vCPUs (AMD EPYC).", "vibrations by B3LYP-D4 in C-PCM water, in PySCF, 3 runs (16 atoms): 140 to 224 s each on 16 vCPUs (AMD EPYC).", "a search of outer waters by a learned potential (OrbMol-v2, with a cheap continuum), 10 runs (45 to 55 atoms): 654 to 1,090 s each on 32 vCPUs (AMD EPYC, Intel Xeon).", "relaxation with outer waters by B3LYP-D4 in C-PCM water, in PySCF, 10 runs (45 to 55 atoms): 525 to 1,985 s each on 16 vCPUs (AMD EPYC, Intel Xeon).", "def2-TZVPD single points in PySCF, in three functionals in SMD water, 9 runs (45 to 52 atoms): 602 to 1,017 s each on 16 vCPUs (AMD EPYC, Intel Xeon).", "vibrations with outer waters by B3LYP-D4 in C-PCM water, in PySCF, 9 runs (45 to 55 atoms): 926 to 3,224 s each on 32 vCPUs (AMD EPYC, Intel Xeon).", "a search for forms with more bound waters by a learned potential (OrbMol-v2, with a cheap continuum), with single points by B3LYP-D4 in C-PCM water in PySCF (19 atoms): 60 s on 8 vCPUs (AMD EPYC).", "def2-TZVPD single points in PySCF, in three functionals in SMD water (55 atoms): 735 s on 32 vCPUs (AMD EPYC)."]}